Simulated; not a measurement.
{"formula": "RaP3", "space_group": "C2/m", "property": "spin–orbit splittings at the band edges", "method": {"name": "r²SCAN with spin–orbit coupling", "program": "dft", "known_error": "In our tests on 11 semiconductors with no atom heavier than tellurium, r²SCAN's split-off energies were typically 5% under the measured ones (in Carrier and Wei, arXiv:cond-mat/0403409), while its gaps are usually too narrow, and its spin splittings have had only one test against measurement (Sakano et al., arXiv:1205.3005)."}, "notes": ["The bands, and so the gap, were made self-consistent with spin–orbit coupling, with no atom moved.", "The crystal has an inversion, which with time reversal keeps every level twofold, so no band's spins are split.", "Coordinates of k are in the reciprocal axes of the conventional cell.", "The remaining notes are on the crystal's structure and ground state.", "Nearly all the compounds of Ra from which the hull is built are copies of like elements' compounds, so a missing competing phase is likelier than usual."], "caution": "The crystal's structure or ground state is in some doubt; see the notes after the results.", "structure": {"cell": {"a": 11.943, "b": 7.742, "c": 4.873, "beta": 112.39}, "sites": [["Ra", "4i", 0.1735, 0, 0.31], ["P", "4i", 0.4114, 0, 0.0271], ["P", "8j", 0.0807, 0.2694, 0.7067]], "relaxed_in": "r²SCAN+rVV10", "starting_structure": "a guess, made by putting other elements into another crystal's structure, with its cell estimated from like compounds, by learned potentials and a fit to DFT's volumes"}, "values": {"r²SCAN_gap_without_the_coupling_eV": 0.89, "r²SCAN_gap_with_the_coupling_eV": 0.89, "valence_top_at": "near k = (0.52, 0, −0.56)", "conduction_bottom_at": "near k = (0.22, 0, −0.05)", "valence_spin_splitting_meV": 0, "valence_spin_splitting_coefficient_α_eV_Å": 0, "conduction_spin_splitting_meV": 0, "conduction_spin_splitting_coefficient_α_eV_Å": 0}, "ground_state": {"method": "r²SCAN+rVV10", "program": "dft", "energy_above_hull_meV_per_atom": 0, "magnetic_order": "none"}, "notes_on_the_results": {"notes": ["Without the coupling, neither edge is a threefold level that lies clear of the other bands, so no split-off energy is given.", "The remaining notes are on the crystal's structure and ground state.", "At its size, the gap in r²SCAN+rVV10 is typically 20 to 40% too narrow, by our tests, and can be under half the real one."]}, "run_times": {"this_property": ["r²SCAN single point, 2 runs (8 atoms): 4 s (45 k-points) and 10 s (192 k-points) on 4 vCPUs (AMD EPYC).", "r²SCAN single point with band energies (8 atoms, 120 k-points, bands at 164 k-points): 5 s on 16 vCPUs (AMD EPYC).", "r²SCAN single point with band energies, 3 runs (8 atoms, 120 k-points): from 8 s (bands at 16 k-points) to 10 s (bands at 34 k-points) on 4 vCPUs (AMD EPYC), summing to 26 s.", "r²SCAN+SOC single point with band energies (8 atoms, 72 k-points, with a search for the band edges over many further k-points): 2.5 min on 16 vCPUs (Intel Xeon).", "Together these used 43 vCPU-minutes."]}}